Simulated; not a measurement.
{"formula": "Sr6YRh(BO3)6", "space_group": "R-3", "property": "pair of antisites", "of": {"defect": "Sr and Y on each other's sites", "charge": 0}, "method": {"name": "r²SCAN supercell, relaxed in a fixed cell", "program": "dft", "known_error": "It wasn't checked against measurement; in our tests larger cells changed it by up to 0.52 eV, and may change it by more where the two atoms aren't neighbours or leave their sites."}, "notes": ["Two nearby atoms of unlike elements, from among B, Rh, Sr and Y, were exchanged in a supercell of 128 atoms that repeats every 12.2 Å, and all atoms were relaxed in the fixed cell.", "Only the neutral defect was calculated, though in a crystal with a gap a charged one may cost less.", "The remaining notes are on the crystal's structure and ground state.", "In our tests on compounds of Rh, Ir, Pd, Pt or Au with oxygen or a halogen, the gap in r²SCAN was typically 30 to 50% narrower than HSE06's, which may itself be too wide."], "values": {"energy_to_exchange_two_nearby_atoms_eV": 0.79}, "structure": {"cell": {"a": 12.231, "c": 9.116}, "sites": [["Sr", "18f", 0.0427, 0.4708, 0.3034], ["Y", "3a", 0, 0, 0], ["Rh", "3b", 0, 0, 0.5], ["B", "18f", 0.0562, 0.1928, 0.2408], ["O", "18f", 0.0071, 0.2631, 0.1873], ["O", "18f", 0.0322, 0.8726, 0.1534], ["O", "18f", 0.0419, 0.1631, 0.3895]], "relaxed_in": "r²SCAN", "starting_structure": "a calculated one from the Materials Cloud three-dimensional crystals database, as copied in the data set Massive Atomic Diversity"}, "ground_state": {"method": "r²SCAN", "program": "dft", "energy_above_hull_meV_per_atom": 0, "magnetic_order": "none"}, "notes_on_the_results": {"notes": ["The cheapest pair that stays exchanged is Sr–Y (4.56 Å), whose exchange takes 0.79 eV.", "The mean distance to the atoms that were nearest to each site goes from 2.65 to 2.45 Å with Y on Sr's site (8 O, which end at 2.32 to 2.60 Å) and from 2.27 to 2.48 Å with Sr on Y's site (6 O). The distances that shorten by 0.4 Å or more, to under 3.6 Å, are 1 O–O from 3.71 to 3.29 Å and 1 O–O from 4.05 to 3.43 Å.", "The crystal's gap in r²SCAN is 2.80 eV, and the swap leaves no level deep in it, and no free electrons or holes.", "A learned potential (PET-OMat) gave DFT its first guesses, and found no other low minimum by pushing the atoms around this pair, leaving aside any in which it goes back. Also relaxed: Sr–Y (4.04 Å), 0.14 eV higher. B–Sr (2.91 Å) and B–Sr (3.06 Å) don't count, since on relaxing one of the two atoms goes back to its own site. Further pairs were relaxed only with that potential, which puts Rh–Y (4.56 Å), Rh–Sr (3.38 Å), B–Rh (3.16 Å) and 2 more higher, though it can misrank them."]}, "run_times": {"this_property": ["The learned potential PET-OMat, relaxations of a supercell with an antisite pair (128 atoms, 9 defect positions): 3.5 min on 16 vCPUs (Intel Xeon).", "r²SCAN relaxation in a fixed cell, 5 runs (128 atoms, 4 k-points): from 45 s (6 steps) to 3.6 min (25 steps) on 16 vCPUs (Intel Xeon), summing to 11 min.", "r²SCAN single point, 10 runs (128 atoms): from 30 s (4 k-points, spin-polarised) to 2.2 min (16 k-points) on 16 vCPUs, summing to 12 min.", "r²SCAN single point, 2 runs (32 atoms): 7 s (16 k-points) and 12 s (4×4×4 k-mesh) on 4 vCPUs (AMD EPYC).", "Together these used 7.0 vCPU-hours.", "Its runs, timed or not, include those on the perfect crystal."]}}